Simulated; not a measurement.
{"formula": "Ti8ON7", "space_group": "Fm-3m", "property": "barrier to an atom's migration", "of": {"atom": "O", "mechanism": "vacancy", "path": "the easiest"}, "method": {"name": "a search for hops in the learned potential PET-MAD, which gave no path to be calculated in r²SCAN", "program": "UPET 0.3.1 and ASE 3.30", "known_error": "Nonmetals' vacancies in metals weren't tested against measurements, but plain r²SCAN missed 15 measured barriers of other vacancies by 0.12 eV on average."}, "notes": ["Every barrier, place, length and energy here, but the perfect crystal's, comes from structures that the learned potential relaxed and DFT didn't.", "Within one search, any second potential only recalculates the energies, with no atom moved, and its figures aren't given here."], "values": {"barrier_eV": null}, "structure": {"cell": {"a": 8.483}, "sites": [["Ti", "8c", 0.25, 0.25, 0.25], ["Ti", "24e", 0.2612, 0, 0], ["O", "4a", 0, 0, 0], ["N", "4b", 0.5, 0.5, 0.5], ["N", "24d", 0, 0.25, 0.25]], "relaxed_in": "r²SCAN", "starting_structure": "an ordered model of a disordered alloy, made by putting other elements into a structure from the Materials Project or the Crystallography Open Database and relaxing it with the learned potential PET-OMat"}, "ground_state": {"method": "r²SCAN", "program": "dft", "energy_above_hull_meV_per_atom": 2, "magnetic_order": "none"}, "notes_on_the_results": {"notes": ["No barrier is given, since O's sites don't join up through the crystal by hops of up to 6.0 Å, the longest that the search follows in so small a supercell.", "The search ran in the learned potential PET-MAD, in a supercell of 64 atoms that repeats every 8.5 Å, with the crystal's lattice held."]}, "run_times": {"this_property": ["The learned potential PET-MAD, relaxations and nudged elastic bands for a vacancy's hops (63 atoms, minima and saddles relaxed again with 255 atoms): 27 s on 16 vCPUs (Intel Xeon)."]}}